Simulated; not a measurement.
{"formula": "HgZnS2", "space_group": "R3m", "property": "elastic stiffness", "method": {"name": "r²SCAN, from the stresses under strains of about 1% with the atoms relaxed, at 0 K", "program": "dft", "known_error": "In our tests of r²SCAN on semiconductors and insulators without moments, the bulk modulus was typically 6% from the measured one (167 crystals), and the shear modulus 4%, mostly too high (57)."}, "notes": ["The constants are the independent ones, in Voigt's notation, with x along a and y in the plane of a and b.", "The first three moduli are a polycrystal's, as Hill's means of Reuss's and Voigt's bounds, and they give the sound speeds and the Debye temperature. The hydrostatic bulk modulus is a single crystal's, in the limit of zero pressure. The minimum conductivity is Cahill's estimate of what vibrations alone would carry in the same solid fully disordered, at high temperature, and isn't the crystal's.", "An elastically stable crystal can still have unstable vibrations.", "The values leave out spin–orbit coupling."], "caution": "The crystal's structure or ground state is in some doubt; see the notes after the results.", "structure": {"cell": {"a": 3.974, "c": 19.831}, "sites": [["Hg", "3a", 0, 0, 0], ["Zn", "3a", 0, 0, 0.4956], ["S", "3a", 0, 0, 0.1272], ["S", "3a", 0, 0, 0.6123]], "relaxed_in": "r²SCAN", "starting_structure": "a calculated one from the Materials Project"}, "values": {"bulk_modulus_GPa": 66.1, "shear_modulus_GPa": 22.0, "young_modulus_GPa": 59.4, "poisson_ratio": 0.35, "elastically_stable": true, "elastic_constants_GPa": {"C11": 95.0, "C12": 47.0, "C13": 47.9, "C33": 123, "C44": 19.8, "C14": -8.8}, "density_g_per_cm3": 6.06, "hydrostatic_bulk_modulus_GPa": 65.6, "bulk_modulus_bounds_GPa": [65.6, 66.5], "shear_modulus_bounds_GPa": [19.9, 24.1], "universal_anisotropy_index": 1.1, "bulk_over_shear_modulus": 3.0, "young_moduli_along_x_y_z_GPa": [58.1, 58.1, 91.0], "linear_compressibilities_along_x_y_z_per_TPa": [5.84, 5.84, 3.58], "longitudinal_sound_speed_km_per_s": 3.97, "transverse_sound_speed_km_per_s": 1.91, "mean_sound_speed_km_per_s": 2.14, "debye_temperature_K": 226, "minimum_lattice_thermal_conductivity_W_per_m_K": 0.54}, "ground_state": {"method": "r²SCAN", "program": "dft", "energy_above_hull_meV_per_atom": 53, "magnetic_order": "none"}, "notes_on_the_results": {"notes": ["The remaining notes are on the crystal's structure and ground state.", "Another structure of this formula, one built by analogy in space group P-4m2, lies 20 meV per atom below the crystal.", "Without spin–orbit coupling, a narrow gap in r²SCAN of a compound of Sb, Te, Hg or Tl can be too wide as well as too narrow."]}, "run_times": {"this_property": ["r²SCAN relaxation in a fixed cell for the elastic constants, 5 runs (4 atoms, 784 k-points): from 11 s (1 step) to 1.8 min (4 steps) on 4 vCPUs, summing to 3.5 min."]}}